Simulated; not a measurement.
{"material": "amorphous SiO₂/largely crystalline HfO₂ with an oxide layer of 75% Ce and 25% Gd", "family": "dipole layers between amorphous silica and largely crystalline hafnia", "design": {"dopant": "Ce", "codopant": "Gd", "share": 25}, "added_cations_1e14_per_cm2": {"Ce": 5.44, "Gd": 1.81}, "method": "Learned potentials made this structure. NEP89 quenched the two films, and PET-MAD relaxed them, and then, with every mass set to 25 u, melted the middle of the stack at 5000 K, held it at 3200 K for 4.5 ps, cooled it to 1400 K in 9 ps and then to 100 K, and relaxed it. r²SCAN in VASP at 420 eV (PAW, Γ point, dipole correction) then relaxed it for up to 12 steps, towards 0.12 eV/Å. Atoms tagged 0 stayed where the potentials put them, and those tagged 2 moved as one body. A threshold shift is the vacuum step of a blank, which is the same stack with a layer of HfO₂, less this stack's. The learned potential is poor for open 4f shells, so it melted Y in place of Gd, and only the DFT relaxation tells the two apart. There Gd is trivalent, with its 4f electrons held in the core, so their levels are left out of the gap. Our DFT code has no PAW file of Eu, Gd or Yb with 4f in the core, so VASP calculated these cells. The undoped ones are our DFT code's.", "check_against_measurements": "This method missed its check: for six elements, differences between mean shifts were 0.32 V off, where 0.25 was allowed and predicting no change gives 0.44. That supports a large change's direction, and not its size. The other quantities are unchecked. No measured shift was compared for Ce. Measured with Gd alone, in other stacks: about −0.35 V from a cap of unknown dose, though +0.11 V without the gate's silicon overlayer (Caraveo-Frescas et al., Applied Physics Letters, 2012).", "limits": "There is no silicon channel, gate metal or fixed charge, and the layer was put at the interface by hand. The potentials have no explicit long-range electrostatics. PET-MAD's energies favour large dipoles more than r²SCAN's do, so it probably exaggerates differences between layers. The slab's free faces can set its gap. The melt's height is fixed by an assumed volume for each oxide, which the added thickness mostly repeats.", "note": "This is one small glass. Its step scatters from glass to glass by 0.6 to 1.2 V, depending on the layer, so only the mean of many is a prediction. A state's shares are of its weight inside VASP's PAW spheres, and another division would give other shares.", "zero_of_the_shifts": "The blank only adds HfO₂ to HfO₂, which should shift nothing, yet its vacuum step lies 0.26 ± 0.05 V from that of the stack with no layer, for an unknown cause. So the zero of these shifts is unsure by about that much, and those from the blank were mostly more negative than the measured ones.", "threshold_shift_of_all_cells_V": {"mean": -0.508, "standard_error": 0.065, "cells": 121, "mean_from_the_stack_with_no_layer": -0.233}, "r2SCAN": {"vacuum_step_hafnia_less_silica_eV": -0.96, "slab_gap_eV": 1.499, "highest_filled_state_shares": {"O": 0.88, "Si": 0.0, "Hf": 0.04, "Ce": 0.07, "Gd": 0.02}, "lowest_empty_state_shares": {"O": 0.02, "Si": 0.0, "Hf": 0.0, "Ce": 0.98, "Gd": 0.0}, "threshold_shift_V": -0.436, "largest_force_left_eV_per_angstrom": 0.277, "dopants": {"Ce": {"effective_coordination_number": 4.57, "oxygen_bond_angstrom": 2.217, "share_of_its_oxygens_on_Si": 0.32, "share_of_its_oxygens_on_Hf": 0.6}, "Gd": {"effective_coordination_number": 6.03, "oxygen_bond_angstrom": 2.319, "share_of_its_oxygens_on_Si": 0.09, "share_of_its_oxygens_on_Hf": 0.82}}, "Si_O_Si_bridges": 43, "oxygens_on_one_Si": 10, "O_O_bonds": 0}, "structure_from_the_learned_potentials": {"cell_angstrom": [10.5, 10.5, 29.0], "elements": "O O Si O Si O O O O O Si Si O O O O O O O Si O O Si O O O O O Si O O O O Si O Si O Si O O Si O O O Si O O O Si O Si Si Si Si Si O O O O O O O O O Si Si Si Si O Si O Si O O O Hf O O O O O O O Hf Hf O O O O O Hf Hf O O O O O O Hf Hf O O Hf O Hf O O Hf Hf O Hf Hf O O Hf O Hf O O Hf O O O O O O Hf O Hf O O Hf O O O Hf O Hf Hf O O Hf Hf O O O O Ce Ce O Ce Ce O O Ce O O O O Gd O O Ce O Gd O O", "tags": "11101100100001111100010011001010101110101001101101000000001100000111111121221212111222211121221111211111122112211222122221212222112211121122211211111111111111111111111", "positions_angstrom": [[2.502, 1.161, 12.815], [10.205, 4.673, 9.407], [1.398, 0.678, 9.232], [2.556, 7.418, 8.597], [1.629, 2.516, 13.187], [8.125, 1.646, 13.61], [2.048, 0.667, 7.77], [3.734, 3.728, 5.836], [1.361, 9.616, 9.722], [0.396, 8.59, 7.552], [4.088, 7.032, 8.246], [5.14, 9.681, 6.717], [4.251, 5.845, 7.159], [4.377, 10.42, 11.296], [5.296, 1.645, 14.218], [7.782, 4.025, 12.299], [0.153, 7.322, 9.73], [0.698, 5.753, 11.63], [7.866, 5.01, 7.447], [4.957, 4.532, 6.521], [5.914, 10.472, 7.919], [8.251, 10.48, 9.148], [1.022, 4.642, 8.41], [4.654, 8.32, 7.456], [8.693, 1.94, 10.864], [6.297, 8.995, 10.08], [7.579, 8.41, 7.748], [7.849, 2.363, 8.187], [8.526, 6.326, 15.092], [9.134, 9.117, 5.675], [0.006, 2.244, 12.98], [1.551, 3.405, 7.498], [7.076, 4.305, 9.786], [1.189, 8.236, 8.9], [6.586, 9.497, 12.666], [10.101, 5.985, 10.406], [4.68, 7.958, 11.878], [7.139, 3.821, 8.266], [3.36, 5.791, 11.68], [9.204, 5.132, 5.304], [2.087, 4.937, 11.208], [6.347, 9.361, 5.642], [3.873, 10.435, 6.044], [2.174, 4.836, 9.571], [5.526, 9.302, 11.488], [7.524, 7.031, 5.561], [6.021, 5.704, 11.705], [10.43, 1.398, 9.066], [2.306, 0.413, 6.186], [2.42, 1.424, 10.237], [7.704, 5.474, 5.899], [7.001, 9.549, 8.742], [0.225, 5.644, 5.692], [2.143, 3.384, 5.956], [7.676, 8.526, 6.122], [5.615, 3.677, 7.737], [6.231, 4.824, 5.492], [2.024, 1.841, 5.453], [4.837, 6.601, 9.588], [9.43, 10.353, 12.36], [0.423, 7.21, 5.236], [0.58, 5.734, 7.286], [1.295, 9.807, 5.52], [1.266, 4.502, 5.127], [0.193, 8.676, 5.96], [4.719, 6.512, 11.196], [7.431, 5.058, 11.154], [8.805, 1.48, 9.297], [8.591, 6.165, 10.894], [9.169, 1.446, 12.358], [7.232, 7.055, 15.78], [3.507, 1.275, 11.468], [9.028, 6.94, 22.038], [4.007, 3.127, 19.709], [7.278, 9.692, 23.812], [5.531, 8.404, 23.432], [2.043, 0.2, 18.005], [2.033, 4.42, 21.848], [3.738, 0.338, 20.147], [3.782, 2.01, 23.871], [7.412, 1.962, 16.584], [5.28, 8.278, 17.77], [1.85, 5.518, 14.673], [9.034, 3.161, 23.436], [0.28, 0.576, 22.338], [5.536, 4.412, 21.852], [0.284, 2.01, 23.865], [0.183, 9.1, 14.602], [5.559, 0.678, 18.213], [6.997, 3.243, 19.361], [9.029, 8.404, 23.43], [9.106, 9.302, 19.708], [3.776, 9.694, 23.806], [7.28, 7.252, 23.859], [9.338, 2.444, 19.283], [2.014, 3.582, 12.03], [3.71, 5.659, 20.181], [2.048, 8.02, 17.947], [7.28, 5.821, 22.332], [7.567, 1.508, 18.582], [7.242, 0.373, 20.234], [1.735, 2.56, 18.88], [5.482, 9.513, 19.625], [2.282, 5.259, 17.973], [1.995, 9.352, 19.662], [3.777, 7.254, 23.858], [3.78, 4.449, 23.804], [2.167, 4.288, 19.728], [0.231, 1.38, 18.133], [0.276, 9.695, 23.803], [3.778, 5.823, 22.332], [3.268, 4.453, 15.699], [5.45, 5.6, 18.224], [7.284, 2.008, 23.873], [3.781, 0.576, 22.344], [0.282, 4.451, 23.8], [5.674, 0.972, 15.98], [5.534, 9.662, 21.854], [2.031, 6.942, 22.034], [5.534, 3.158, 23.439], [2.033, 1.69, 22.05], [4.535, 2.503, 11.583], [5.53, 6.936, 22.042], [0.341, 0.243, 20.094], [2.028, 9.666, 21.848], [9.032, 4.415, 21.849], [2.033, 3.162, 23.434], [5.533, 1.687, 22.057], [3.568, 1.612, 18.453], [4.021, 2.664, 16.788], [9.031, 1.691, 22.052], [7.282, 0.573, 22.345], [0.299, 5.186, 20.061], [6.68, 9.827, 15.437], [4.029, 10.237, 16.02], [2.029, 8.406, 23.428], [4.644, 4.43, 14.365], [5.522, 4.469, 19.793], [0.279, 5.825, 22.326], [7.285, 4.448, 23.807], [9.024, 9.666, 21.852], [8.859, 4.319, 19.733], [3.766, 6.84, 18.284], [0.281, 7.255, 23.854], [9.149, 8.072, 18.042], [0.337, 8.167, 19.933], [7.274, 5.607, 20.263], [9.358, 2.835, 15.357], [0.929, 7.165, 14.065], [8.339, 4.714, 14.943], [8.312, 9.436, 13.957], [0.222, 6.706, 18.014], [8.855, 7.202, 13.725], [2.721, 8.416, 14.61], [1.926, 10.252, 15.412], [3.93, 6.37, 16.263], [10.276, 3.177, 17.04], [1.911, 2.909, 14.709], [0.209, 0.871, 16.107], [4.947, 8.206, 15.534], [8.875, 5.425, 18.126], [9.028, 0.151, 18.19], [5.892, 3.246, 13.138], [10.011, 6.531, 15.842], [7.216, 6.956, 18.057], [3.806, 8.316, 19.84], [7.189, 8.426, 19.726]]}, "structure_after_r2SCAN": {"cell_angstrom": [10.5, 10.5, 29.0], "elements": "O O Si O Si O O O O O Si Si O O O O O O O Si O O Si O O O O O Si O O O O Si O Si O Si O O Si O O O Si O O O Si O Si Si Si Si Si O O O O O O O O O Si Si Si Si O Si O Si O O O Hf O O O O O O O Hf Hf O O O O O Hf Hf O O O O O O Hf Hf O O Hf O Hf O O Hf Hf O Hf Hf O O Hf O Hf O O Hf O O O O O O Hf O Hf O O Hf O O O Hf O Hf Hf O O Hf Hf O O O O Ce Ce O Ce Ce O O Ce O O O O Gd O O Ce O Gd O O", "tags": "11101100100001111100010011001010101110101001101101000000001100000111111121221212111222211121221111211111122112211222122221212222112211121122211211111111111111111111111", "positions_angstrom": [[2.386, 1.188, 12.724], [10.184, 4.648, 9.383], [1.385, 0.687, 9.225], [2.556, 7.418, 8.597], [1.46, 2.492, 13.123], [7.925, 1.677, 13.584], [2.048, 0.667, 7.77], [3.734, 3.728, 5.836], [1.351, 9.621, 9.721], [0.396, 8.59, 7.552], [4.088, 7.032, 8.246], [5.14, 9.681, 6.717], [4.251, 5.845, 7.159], [4.34, 10.464, 11.306], [5.043, 1.591, 13.983], [7.766, 3.974, 12.243], [0.141, 7.311, 9.705], [0.636, 5.759, 11.601], [7.866, 5.01, 7.447], [4.957, 4.532, 6.521], [5.914, 10.472, 7.919], [8.285, 10.447, 9.081], [1.022, 4.642, 8.41], [4.654, 8.32, 7.456], [8.593, 1.761, 10.888], [6.267, 9.035, 10.079], [7.579, 8.41, 7.748], [7.849, 2.363, 8.187], [7.962, 6.162, 14.843], [9.134, 9.117, 5.675], [-0.147, 2.22, 12.91], [1.551, 3.405, 7.498], [7.033, 4.323, 9.771], [1.189, 8.236, 8.9], [6.555, 9.578, 12.642], [10.056, 5.976, 10.352], [4.687, 7.974, 11.902], [7.139, 3.821, 8.266], [3.33, 5.809, 11.683], [9.204, 5.132, 5.304], [2.052, 4.954, 11.22], [6.347, 9.361, 5.642], [3.873, 10.435, 6.044], [2.149, 4.85, 9.585], [5.492, 9.351, 11.48], [7.524, 7.031, 5.561], [5.992, 5.692, 11.724], [10.418, 1.414, 9.088], [2.306, 0.413, 6.186], [2.406, 1.462, 10.192], [7.704, 5.474, 5.899], [7.001, 9.549, 8.742], [0.225, 5.644, 5.692], [2.143, 3.384, 5.956], [7.676, 8.526, 6.122], [5.615, 3.677, 7.737], [6.231, 4.824, 5.492], [2.024, 1.841, 5.453], [4.829, 6.623, 9.602], [9.354, 10.272, 12.67], [0.423, 7.21, 5.236], [0.58, 5.734, 7.286], [1.295, 9.807, 5.52], [1.266, 4.502, 5.127], [0.193, 8.676, 5.96], [4.7, 6.522, 11.207], [7.404, 5.042, 11.148], [8.787, 1.454, 9.294], [8.552, 6.16, 10.844], [9.027, 1.341, 12.408], [6.76, 7.053, 15.509], [3.474, 1.338, 11.44], [8.395, 6.637, 21.744], [3.402, 2.855, 19.45], [6.645, 9.39, 23.517], [4.898, 8.101, 23.138], [1.41, -0.06, 17.689], [1.4, 4.117, 21.554], [3.108, 0.061, 19.857], [3.149, 1.707, 23.576], [6.882, 1.862, 16.392], [4.678, 8.082, 17.577], [1.419, 5.346, 14.553], [8.402, 2.858, 23.142], [-0.353, 0.273, 22.043], [4.903, 4.109, 21.557], [-0.349, 1.707, 23.571], [-0.326, 8.783, 14.976], [4.978, 0.434, 17.994], [6.396, 2.98, 19.093], [8.396, 8.102, 23.136], [8.49, 9.043, 19.42], [3.143, 9.391, 23.512], [6.647, 6.95, 23.564], [8.711, 2.147, 19.063], [1.904, 3.607, 12.039], [3.102, 5.378, 19.914], [1.444, 7.726, 17.748], [6.647, 5.518, 22.038], [6.963, 1.242, 18.336], [6.642, 0.082, 19.962], [1.168, 2.245, 18.676], [4.89, 9.253, 19.363], [1.793, 4.955, 17.676], [1.37, 9.075, 19.396], [3.144, 6.952, 23.564], [3.147, 4.147, 23.51], [1.58, 4.001, 19.447], [-0.379, 1.158, 17.915], [-0.357, 9.392, 23.508], [3.146, 5.52, 22.038], [2.85, 4.334, 15.617], [4.792, 5.298, 17.918], [6.651, 1.705, 23.579], [3.148, 0.273, 22.05], [-0.351, 4.148, 23.505], [5.113, 0.983, 15.781], [4.901, 9.36, 21.559], [1.398, 6.64, 21.74], [4.902, 2.855, 23.144], [1.4, 1.387, 21.756], [4.459, 2.602, 11.513], [4.897, 6.634, 21.747], [-0.272, -0.036, 19.809], [1.395, 9.363, 21.554], [8.4, 4.112, 21.554], [1.4, 2.859, 23.14], [4.9, 1.384, 21.762], [2.985, 1.326, 18.222], [3.615, 2.429, 16.623], [8.398, 1.388, 21.758], [6.649, 0.27, 22.051], [-0.3, 4.898, 19.75], [6.142, 9.771, 15.376], [3.462, 10.2, 15.773], [1.396, 8.104, 23.133], [4.308, 4.34, 14.368], [4.906, 4.186, 19.51], [-0.354, 5.522, 22.032], [6.652, 4.146, 23.512], [8.391, 9.363, 21.557], [8.236, 4.032, 19.461], [3.186, 6.631, 18.054], [-0.352, 6.952, 23.56], [8.564, 7.814, 17.774], [-0.287, 7.901, 19.673], [6.637, 5.324, 19.973], [8.95, 2.883, 15.25], [0.44, 6.98, 13.984], [7.487, 4.603, 14.756], [7.989, 9.39, 14.221], [-0.374, 6.417, 17.795], [8.464, 7.101, 13.578], [2.169, 8.377, 14.309], [1.365, 10.174, 15.192], [3.362, 6.335, 16.04], [9.794, 3.074, 17.009], [1.662, 2.793, 14.682], [-0.455, 0.855, 15.841], [4.392, 8.16, 15.292], [8.264, 5.155, 17.871], [8.432, -0.102, 17.901], [5.77, 3.346, 13.177], [9.448, 6.046, 15.605], [6.6, 6.678, 17.802], [3.192, 8.064, 19.608], [6.592, 8.163, 19.469]]}, "run_times": ["melt and quench of 2 cells with the learned potential PET-MAD, 64 runs (167 atoms): 2,707 to 6,148 s each on 4 vCPUs (AMD EPYC, Intel Xeon).", "r²SCAN relaxation in VASP, 127 runs (167 atoms): 1,610 to 22,745 s each on 16 vCPUs (AMD EPYC, Intel Xeon).", "HSE06 single point in VASP, 4 runs (167 atoms): 1,684 to 2,945 s each on 16 vCPUs (AMD EPYC, Intel Xeon).", "r²SCAN relaxation in VASP, with no result as it passed its time limit: 24,004 s on 16 vCPUs (Intel Xeon)."]}